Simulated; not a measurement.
{"formula": "Si3N4", "crystal": "β-Si3N4", "space_group": "P6_3/m", "property": "how much a point defect lowers the lattice thermal conductivity", "of": {"defect": "Hf on Si's site", "site": "6h (0.1754, 0.406, 0.25)", "charge": 0, "unpaired_electrons": 0, "guest's_distance_from_that_site_in_r²SCAN_Å": 0.14, "masses_amu": {"Hf": 178.5, "Si": 28.1}, "1e20_per_cm3_as_percent_of_the_atoms": 0.1}, "series": ["Defects on Si's site in β-Si3N4, at a charge of 0, as scatterers of heat", "Hf on Si's site in β-Si3N4, at each charge, as a scatterer of heat", "Hf on Si's site in different crystals, at a charge of 0, as a scatterer of heat"], "method": {"programs": "VASP 6.6.1 for the forces, phono3py 4.13 for three-phonon scattering and the Boltzmann equation, FourPhonon 1.3 for four-phonon scattering, and our own scripts for the sum over the three lowest branches, isotope scattering (by Tamura's formula), relaxations, force constants and T-matrix", "steps": ["The defect's spin and starting structure were taken from a separate search of ours in VASP, among several structures.", "It was relaxed in r²SCAN in supercells of 84 and 210 sites, and from r²SCAN's structure in HSE06 and in PBEsol in 84, each at that method's own lattice constants. Its distances and stretching constants are given for the large supercell in r²SCAN, and for the small one in the other two.", "In each of those, force constants were calculated for the guest and its first neighbours, and for any far-moved or spin-bearing atoms and their neighbours, by moves of ±0.02 Å, with symmetry used for equivalent atoms. In r²SCAN's small supercell that was done for the nearest 17 atoms, out to about the second neighbours, and every method takes the outer ones' part from there. HSE06 and PBEsol take the change from the small supercell to the large one from r²SCAN. Further out, to about 9 Å, the change in the force constants comes from the defect's strain and the pure crystal's third-order constants.", "Each phonon's rate of scattering is the T-matrix's, which holds to all orders for one defect in an endless crystal (after Mingo and others, 2010). It's averaged over the defect's orientations, multiplied by the concentration, and added to the phonon's other rates. A rate that is given for a frequency is a weighted mean over the phonons within about 12% of it, each scaled to it as the fourth power (or within about 20% and as the square, for the pure crystal's). So near a sharp resonance it can be far from the rate at that very frequency. Mass and bonds interfere, so their separate parts don't add up to the whole. A resonance here is a frequency at which one scattering channel's phase shift rises through an odd multiple of π/2, where that channel scatters as strongly as it can. It may be sharp or very broad, and is counted only if the shift goes on by at least 0.1π before it falls back. The shifts are found with the crystal's spectrum smoothed over about 0.2% of its highest frequency, so a resonance that needs a sharper feature of that spectrum, such as a flat band's edge, isn't counted. In 200 tests on coarser grids of frequencies and wavevectors, 96% gave the same result within 3%. In the others the lowest resonance moved by up to 60%, or was found on only one grid.", "The pure crystal was relaxed in each method, at 0 K and with no thermal expansion. HSE06's was relaxed in r²SCAN with the hybrid's change in the forces and stress added, as found in a supercell of 84 atoms.", "Its harmonic force constants come from moving each atom by ±0.02 Å, in r²SCAN in a supercell of 210 atoms. HSE06's and PBEsol's are those, plus the method's own difference from r²SCAN in 84 atoms. Each supercell has one k-point, away from Γ, and a cutoff of 420 eV. The dipoles' long-range part has VASP's Born charges in PBEsol, and the electronic permittivity in r²SCAN from our DFT code. It's multiplied by 1.01 in HSE06 and 0.93 in PBEsol, as fitted to their distant force constants.", "Its third- and fourth-order constants were fitted to the forces in small, randomly shaken supercells, in r²SCAN and in PBEsol. HSE06 has no fit of its own. It takes r²SCAN's, with the third order multiplied by 1.01, the ratio of the two methods' cubic forces in one shaken supercell.", "The conductivity is the lattice's alone, with three-phonon, four-phonon and natural isotope scattering, and is a mean over directions unless one is named. Relaxation times were summed over a mesh of 1,701 wavevectors, except in the three lowest branches, which our own script summed over 6,000 distinct ones that crowd towards Γ. There the three- and four-phonon rates are interpolated, with the three-phonon ones near Γ calculated on meshes two and four times as fine. For longer waves than were calculated, both are taken to fall as the square of the frequency. What the full solution of the Boltzmann equation adds to the relaxation times' result was taken from a mesh of 275 wavevectors, and the tunnelling between branches was added."], "known_error": "This method missed our pass mark against measurements at 300 K. For 11 impurities that give few free carriers, r²SCAN's added thermal resistivity is typically off by a factor of 1.6, either way, where the mark was 1.5. The worst three are off by 2.5 to 3, and the conductivity itself typically by 22%. Of 21 pairs of their samples that differ clearly, 15 are in the right order. A twelfth impurity gave no result. The change in the force constants is cut off beyond the nearest atoms, in every method alike. Against r²SCAN's own forces for a frozen sound wave, on ten dopants, that put the bonds' part of the scattering off by about 10% in the middle of the acoustic band, and by a typical factor of 1.5 (2.7 at worst) at the lowest frequencies tested, either way. Against published calculations of 12 defects, r²SCAN's added resistivity is within 40% for nine. For three shallow dopants it's about two to four times smaller than theirs, which we haven't explained."}, "results": {"r²SCAN": {"mean_conductivity_at_300_K_W_per_m_K": {"pure": 208, "1e17 per cm³": 206, "1e18 per cm³": 192, "1e19 per cm³": 140, "1e20 per cm³": 62.3, "1e21 per cm³": 20.5}, "defects_per_cm3_that_lower_it_by": {"a tenth": 1.4e+18, "half": 2.9e+19}, "with_1e20_defects_per_cm3": {"fall_at_300_K_percent": 70, "added_thermal_resistivity_at_300_K_m_K_per_kW": 11, "conductivity_at_300_K_with_part_of_the_scattering_W_per_m_K": {"the change of mass alone": 73.6, "the change of the bonds alone": 101}, "other_conductivities_W_per_m_K": {"across c, at 300 K": {"pure": 143, "with_defects": 46.9}, "along c, at 300 K": {"pure": 337, "with_defects": 93.1}, "at 200 K": {"pure": 395, "with_defects": 82.0}, "at 400 K": {"pure": 137, "with_defects": 51.4}, "at 600 K": {"pure": 80.8, "with_defects": 38.7}, "with boundaries that limit free paths to 20 nm, at 300 K": {"pure": 25.1, "with_defects": 16.9}, "with boundaries that limit free paths to 100 nm, at 300 K": {"pure": 66.8, "with_defects": 28.8}, "with boundaries that limit free paths to 1000 nm, at 300 K": {"pure": 143, "with_defects": 39.2}}, "below_which_half_of_the_heat_is_carried_by_relaxation_times_at_300_K": {"frequency_THz": {"pure": 5.0}, "free_path_nm": {"pure": 260}}, "mean_scattering_rates_of_phonons_at_300_K_per_ns": {"2 THz": {"by_the_defects": 17, "by_their_mass_alone": 6.0, "by_their_bonds_alone": 1.2, "in_the_pure_crystal": 5.8}, "3 THz": {"by_the_defects": 500, "by_their_mass_alone": 79, "by_their_bonds_alone": 15, "in_the_pure_crystal": 13}, "4 THz": {"by_the_defects": 420, "by_their_mass_alone": 350, "by_their_bonds_alone": 29, "in_the_pure_crystal": 17}, "6 THz": {"by_the_defects": 120, "by_their_mass_alone": 150, "by_their_bonds_alone": 170, "in_the_pure_crystal": 37}, "8 THz": {"by_the_defects": 150, "by_their_mass_alone": 84, "by_their_bonds_alone": 140, "in_the_pure_crystal": 52}, "12 THz": {"by_the_defects": 130, "by_their_mass_alone": 71, "by_their_bonds_alone": 97, "in_the_pure_crystal": 86}}}, "lowest_resonance": {"frequency_THz": 3.0}, "the_guest's_neighbours": [{"to": "3 N", "distance_Å": 1.98, "stretching_constant_eV_per_Å2": 20.0}, {"to": "1 N", "distance_Å": 1.99, "stretching_constant_eV_per_Å2": 18.2}], "Si's_neighbours_in_the_pure_crystal": [{"to": "4 N", "distance_Å": 1.73, "stretching_constant_eV_per_Å2": 15.8}], "principal_stiffnesses_against_moving_that_atom_alone_eV_per_Å2": {"Hf": [29.1, 36.1, 43.2], "Si in the pure crystal": [33.6, 36.5, 38.8]}}, "HSE06": {"mean_conductivity_at_300_K_W_per_m_K": {"pure": 207, "1e17 per cm³": 205, "1e18 per cm³": 192, "1e19 per cm³": 141, "1e20 per cm³": 62.3, "1e21 per cm³": 20.5}, "defects_per_cm3_that_lower_it_by": {"a tenth": 1.5e+18, "half": 2.9e+19}, "with_1e20_defects_per_cm3": {"fall_at_300_K_percent": 70, "added_thermal_resistivity_at_300_K_m_K_per_kW": 11, "conductivity_at_300_K_with_part_of_the_scattering_W_per_m_K": {"the change of mass alone": 73.8, "the change of the bonds alone": 100}, "other_conductivities_W_per_m_K": {"across c, at 300 K": {"pure": 143, "with_defects": 47.1}, "along c, at 300 K": {"pure": 336, "with_defects": 92.8}, "at 200 K": {"pure": 391, "with_defects": 81.5}, "at 400 K": {"pure": 137, "with_defects": 51.7}, "at 600 K": {"pure": 81.0, "with_defects": 39.0}, "with boundaries that limit free paths to 20 nm, at 300 K": {"pure": 25.3, "with_defects": 17.0}, "with boundaries that limit free paths to 100 nm, at 300 K": {"pure": 67.2, "with_defects": 29.0}, "with boundaries that limit free paths to 1000 nm, at 300 K": {"pure": 143, "with_defects": 39.4}}, "below_which_half_of_the_heat_is_carried_by_relaxation_times_at_300_K": {"frequency_THz": {"pure": 5.0}, "free_path_nm": {"pure": 260}}, "mean_scattering_rates_of_phonons_at_300_K_per_ns": {"2 THz": {"by_the_defects": 18, "by_their_mass_alone": 5.9, "by_their_bonds_alone": 1.2, "in_the_pure_crystal": 6.0}, "3 THz": {"by_the_defects": 510, "by_their_mass_alone": 79, "by_their_bonds_alone": 16, "in_the_pure_crystal": 13}, "4 THz": {"by_the_defects": 420, "by_their_mass_alone": 350, "by_their_bonds_alone": 30, "in_the_pure_crystal": 17}, "6 THz": {"by_the_defects": 120, "by_their_mass_alone": 150, "by_their_bonds_alone": 170, "in_the_pure_crystal": 37}, "8 THz": {"by_the_defects": 150, "by_their_mass_alone": 84, "by_their_bonds_alone": 140, "in_the_pure_crystal": 53}, "12 THz": {"by_the_defects": 130, "by_their_mass_alone": 71, "by_their_bonds_alone": 97, "in_the_pure_crystal": 86}}}, "lowest_resonance": {"frequency_THz": 2.8}, "the_guest's_neighbours": [{"to": "3 N", "distance_Å": 1.97, "stretching_constant_eV_per_Å2": 20.2}, {"to": "1 N", "distance_Å": 1.99, "stretching_constant_eV_per_Å2": 18.2}], "Si's_neighbours_in_the_pure_crystal": [{"to": "4 N", "distance_Å": 1.73, "stretching_constant_eV_per_Å2": 16.1}], "principal_stiffnesses_against_moving_that_atom_alone_eV_per_Å2": {"Hf": [29.0, 36.4, 43.5], "Si in the pure crystal": [33.9, 37.0, 39.3]}}, "PBEsol": {"mean_conductivity_at_300_K_W_per_m_K": {"pure": 165, "1e17 per cm³": 164, "1e18 per cm³": 154, "1e19 per cm³": 116, "1e20 per cm³": 53.0, "1e21 per cm³": 17.5}, "defects_per_cm3_that_lower_it_by": {"a tenth": 1.8e+18, "half": 3.4e+19}, "with_1e20_defects_per_cm3": {"fall_at_300_K_percent": 68, "added_thermal_resistivity_at_300_K_m_K_per_kW": 13, "conductivity_at_300_K_with_part_of_the_scattering_W_per_m_K": {"the change of mass alone": 62.9, "the change of the bonds alone": 83.8}, "other_conductivities_W_per_m_K": {"across c, at 300 K": {"pure": 113, "with_defects": 39.8}, "along c, at 300 K": {"pure": 267, "with_defects": 79.5}, "at 200 K": {"pure": 306, "with_defects": 68.4}, "at 400 K": {"pure": 110, "with_defects": 43.9}, "at 600 K": {"pure": 65.5, "with_defects": 33.0}, "with boundaries that limit free paths to 20 nm, at 300 K": {"pure": 23.3, "with_defects": 15.8}, "with boundaries that limit free paths to 100 nm, at 300 K": {"pure": 59.0, "with_defects": 26.3}, "with boundaries that limit free paths to 1000 nm, at 300 K": {"pure": 118, "with_defects": 35.3}}, "below_which_half_of_the_heat_is_carried_by_relaxation_times_at_300_K": {"frequency_THz": {"pure": 4.9}, "free_path_nm": {"pure": 210}}, "mean_scattering_rates_of_phonons_at_300_K_per_ns": {"2 THz": {"by_the_defects": 28, "by_their_mass_alone": 7.8, "by_their_bonds_alone": 1.7, "in_the_pure_crystal": 7.8}, "3 THz": {"by_the_defects": 510, "by_their_mass_alone": 94, "by_their_bonds_alone": 16, "in_the_pure_crystal": 17}, "4 THz": {"by_the_defects": 360, "by_their_mass_alone": 390, "by_their_bonds_alone": 34, "in_the_pure_crystal": 21}, "6 THz": {"by_the_defects": 120, "by_their_mass_alone": 130, "by_their_bonds_alone": 160, "in_the_pure_crystal": 45}, "8 THz": {"by_the_defects": 150, "by_their_mass_alone": 79, "by_their_bonds_alone": 130, "in_the_pure_crystal": 66}, "12 THz": {"by_the_defects": 110, "by_their_mass_alone": 66, "by_their_bonds_alone": 77, "in_the_pure_crystal": 110}}}, "lowest_resonance": {"frequency_THz": 2.8}, "the_guest's_neighbours": [{"to": "3 N", "distance_Å": 1.98, "stretching_constant_eV_per_Å2": 19.6}, {"to": "1 N", "distance_Å": 2.0, "stretching_constant_eV_per_Å2": 17.4}], "Si's_neighbours_in_the_pure_crystal": [{"to": "4 N", "distance_Å": 1.74, "stretching_constant_eV_per_Å2": 15.6}], "principal_stiffnesses_against_moving_that_atom_alone_eV_per_Å2": {"Hf": [27.2, 35.1, 41.8], "Si in the pure crystal": [31.8, 35.1, 37.2]}}}, "agreement": "At 300 K, 1e20 of these defects per cm³ lower the mean conductivity by 70% in r²SCAN, 70% in HSE06 and 68% in PBEsol. So the methods agree closely on the added resistivity, whose largest value is 1.14 times the smallest. Beside that of the Si that it replaces, the guest's mean stiffness is 1% lower in r²SCAN, 1% lower in HSE06 and the same in PBEsol. In every method the change of mass alone scatters more than that of the bonds. The lowest resonance is at 3.0 THz in r²SCAN, 2.8 THz in HSE06 and 2.8 THz in PBEsol.", "structure": {"host": {"cell_in_Å": {"r²SCAN": {"a": 7.605, "c": 2.906}, "HSE06": {"a": 7.598, "c": 2.902}, "PBEsol": {"a": 7.626, "c": 2.911}}, "sites_in_r²SCAN": [["Si", "6h", 0.1754, 0.406, 0.25], ["N", "2c", 0.3333, 0.6667, 0.25], ["N", "6h", 0.3303, 0.299, 0.25]], "starting_structure": "a measured one from the Crystallography Open Database"}, "the_guest's_place_in_r²SCAN_as_fractions_of_the_cell": [0.16, 0.411, 0.25], "nearby_atoms_in_r²SCAN_in_Å_from_the_guest_with_x_along_a_and_y_in_the_plane_of_a_and_b": [["Hf", 0.0, 0.0, 0.0], ["N", 0.39, 1.94, 0.0], ["N", -0.81, -0.59, 1.71], ["N", -0.81, -0.59, -1.71], ["N", 1.83, -0.8, 0.0], ["N", -2.35, 1.62, 0.0], ["Si", -1.05, 2.82, 0.0], ["Si", 0.12, -0.05, -3.0], ["Si", 0.12, -0.05, 3.0], ["Si", -2.16, -1.6, 1.52], ["Si", -2.16, -1.6, -1.52], ["Si", 2.0, 2.46, 0.0], ["Si", 2.59, -1.2, 1.47], ["N", -2.04, -2.47, 0.0], ["Si", 2.59, -1.2, -1.47], ["N", 0.34, 1.67, -2.91], ["N", 0.34, 1.67, 2.91]]}, "notes": {"on all the methods": ["These values are for this defect alone, spread at random, with no clusters or precipitates. The higher concentrations may be far more than the crystal can dissolve.", "In r²SCAN the defect has less symmetry in the small supercell than in the large one. So where HSE06 and PBEsol split neighbours or stiffnesses that are alike in r²SCAN, that's probably their small supercell's doing.", "Spin–orbit coupling is left out.", "In r²SCAN, the added resistivity at 1e20 per cm³ changes by 1.5% without the finest mesh of wavevectors, by relaxation times, and by under 0.1% if the second neighbours' own force constants come from the strain alone.", "Our conductivity of pure β-Si3N4 is about twice the measured one in r²SCAN and HSE06, and 1.5 times in PBEsol. Li and others (1999) found 69 W/(m K) across c and 180 along it, in single grains of a ceramic, and Tatsumi, Togo and Tanaka (arXiv:1612.08480), who quote that, calculated nearly the same. We haven't explained the gap, though fresh force constants in PBEsol gave our own value again within 5%. So our conductivities, and the shares by which defects lower them, may be much too high.", "The pure crystal's own force constants and scattering rates were calculated once beforehand, in 600 core-hours, which the runs below leave out."]}, "run_times": ["r²SCAN relaxation in VASP (84 atoms): 197 s on 16 vCPUs (Intel Xeon).", "r²SCAN force constants in VASP, 3 runs (84 atoms): 745 to 2,553 s each on 16 vCPUs (AMD EPYC).", "the change in the force constants, and the supercell's stability, 4 runs: 1 to 3 s each on 4 vCPUs (Intel Xeon).", "r²SCAN relaxation in VASP (210 atoms): 729 s on 32 vCPUs (Intel Xeon).", "r²SCAN force constants in VASP, 4 runs (210 atoms): 945 to 2,242 s each on 32 vCPUs (AMD EPYC, Intel Xeon).", "the T-matrix, and the Boltzmann equation in phono3py, 3 runs: 179 to 185 s each on 16 vCPUs (AMD EPYC).", "the scattering's phase shifts, for any resonances, 3 runs: 69 to 77 s each on 16 vCPUs (AMD EPYC, Intel Xeon).", "HSE06 relaxation in VASP (84 atoms): 419 s on 16 vCPUs (AMD EPYC).", "HSE06 force constants in VASP, 3 runs (84 atoms): 1,361 to 2,558 s each on 16 vCPUs (AMD EPYC, Intel Xeon).", "PBEsol relaxation in VASP (84 atoms): 343 s on 16 vCPUs (AMD EPYC).", "PBEsol force constants in VASP (84 atoms): 648 s on 16 vCPUs (Intel Xeon)."]}